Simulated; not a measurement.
{"film": "amorphous In–Ga oxide (In:Ga = 1:2)", "defect": "an added O₂ molecule", "series": "O₂ molecules in amorphous In–Ga oxide (In:Ga = 1:2), from site to site", "method": "Plane-wave PAW DFT in our DFT code, at the one k-point (¼, ¼, ¼) and at the film's own fixed lattice. r²SCAN found the structures, with the middle of a smooth cutoff at 330 eV in the searches and then at 540 eV. HSE06, DD-PBE0 and HISS are single points at those structures, at 510 eV. DD-PBE0 has 1/ε∞ = 0.284 of exact exchange, by the film's calculated ε∞, and HISS is a double range-separated hybrid. An even number of electrons was relaxed without spin, and then tested for a lower magnetic state in r²SCAN, but not in the hybrids. \"HSE06, relaxed\" is no single point, but has each structure converged again in HSE06. At each charge DFT relaxed starting structures about the site. Where a first round of those gave a form of the wanted sort, with an even number of electrons, a learned potential proposed more. The lowest form of that sort was taken, which needn't be the lowest in the cell. Where hops were searched, it then settled, step by step, into any lower minimum that it reaches with its charge kept, either over less than 0.2 eV or, if that minimum is no hop away, by a way no higher than its lowest hop. The film wasn't annealed about it. The two added O stay bonded: as a molecule at 0, a superoxide at −1 and a peroxide at −2. Unlike other even forms, the molecule was relaxed with spin, as a triplet, and has to keep at least 1.4 of its spin of 2 on its own atoms. Two separate added O may lie lower, and so may the charge −4, as two oxide ions. The first starts lay within about 3.5 Å of the chosen O, and were followed wherever they relaxed to. No dispersion correction was added, which would lower a molecule's energy in the film. Its turning and rattling are treated as harmonic vibrations, which is crude in a wide void. A formation energy has the Fermi level at the same method's conduction edge, counts O from ½O₂ at rest, and has Kumagai and Oba's correction for a charge's images. A level (q/q′) is the Fermi level at which those charges' lowest forms tie. Unless they say otherwise, levels are counted from the same method's conduction edge in the perfect cell, with its atoms at rest, so a positive one is in the band. The valence edge is that cell's highest filled level, and a level under it means that the holes would rather be in the band. Two charges' forms may lie at different places, and what is calculated from both then includes the energy of that move. The edges are from a 2×2×2 mesh through Γ. Electrons that spread over more than a quarter of the atoms are the band's, and give no value. Atoms' charges and spins, lengths and harmonic wavenumbers are r²SCAN's, the last with all but the defect's own atoms held. A free energy adds the ideal gases, those atoms' modes and an O₂'s spin states, less the chosen O's three modes for each O of the film that those atoms include or replace, and no other change in the film's vibrations or edges. To see whether the glass itself had relaxed, each of r²SCAN's forms was undone and relaxed, which can miss a gain. A form one hop away wasn't, and may include one. It's the end of a hop that was recorded, and others may end lower. In, Ga and Zn count as bonded to O, F or N within 2.65, 2.35 and 2.5 Å, and to Cl within 0.35 more. Two anions are bonded within 2.1 Å, or 2.3 with Cl. A metal's count of O leaves out an added O₂. Its bond to O is broken or made if it passes that length by 0.15 Å on both sides. Coordinates are in Å from the middle of the defect's anions, or from the O that has most of a lone hole, as are a form's distances to the chosen site and to other forms. The film's change leaves out any atom that is added or taken out, with its bonds.", "film's_making": "The film is modelled by 8 cubic, periodic and stoichiometric cells of 180 atoms, with no surface and no hydrogen of their own. A learned potential cooled each from a melt, at 10 K/ps from 1,900 to 700 K, at no pressure. r²SCAN relaxed the cells to zero pressure, though a cube keeps a shear stress of about 1 GPa, and aged them: it put a vacancy (neutral, and +2) or a proton at each O, or a hydride beside each metal atom, relaxed, undid that and relaxed again, and kept any form that was over 0.04 eV lower with no O–O or metal–metal bond. A wider search can still find lower ones. A sputtered or ALD film isn't made so, and its structure may differ.", "known_errors": "At 30 sites of ten such defects in three compositions, r²SCAN's search was repeated with up to twice the starts and other random shakes. Of their 55 forms, 51 kept their energy within 0.05 eV. The other four differed by 0.3 to 0.5 eV (20 to 35% of r²SCAN's mean gap), two each way, so a search can miss a lower form. In cells four times as large, relaxed again in r²SCAN at the lower cutoff and with no new search, 55 formation energies moved by 0.13 eV, and 39 levels by 0.12 (root mean squares; both about 9% of that gap). Those of charged added O, of two holes and of two trapped electrons moved by up to 0.5. At the same structures, 16 r²SCAN levels differed in VASP by 0.04 eV, and 47 formation energies by 0.08 (root mean squares; 3 and 6% of that gap). From each method's conduction edge, 27 two-electron levels of added O, and of N, F or Cl in an O's place, lay on average 0.60 eV higher in r²SCAN than in the RPA with G₀W₀'s edge, and 0.42 higher in HSE06 (20 and 14% of G₀W₀'s gap). DD-PBE0's and HISS's differed from the RPA's by 2 and 4% of it (root mean squares).", "lab_check": "No energy or level of this defect in an amorphous film was compared with a measurement, so those and their trends with composition are unchecked. We found no sound measured energy of a peroxide of In, Ga or Zn. In crystals, the enthalpies of making Li₂O₂, SrO₂ and BaO₂ from their metals' oxides and O₂ were compared with measured ones, at 298 K and with r²SCAN's harmonic modes. HSE06's were too high by 0.29 eV for each added O (a root mean square; 49% of their size), which misses our bar of 0.2 eV, DD-PBE0's by 49%, HISS's by 41% and r²SCAN's by 27%. HSE06's changes between metals were off by 17% of the measured changes, within our bar of 50%. HSE06's gap of amorphous InGaZnO₄ is 21% under measured ones, and DD-PBE0's and HISS's are 8 to 9% over.", "cell": {"atoms": "In24 Ga48 O108", "side_Å": 13.02, "film's_density_g/cm³": 5.82}, "site": "cell 1, site 105, an O that was chosen beside its cell's widest void", "cell's_gap_eV": {"r²SCAN": 1.71, "HSE06": 2.76, "DD-PBE0": 3.79, "HISS": 3.72, "HSE06, relaxed": 2.85}, "calculated_static_permittivity_in_the_correction": 12.8, "charges": [{"charge": "0", "starting_structures": "28, of which 5 shared their charge with a band, or had another spin on the molecule", "it_is": "a triplet O₂ molecule", "bonds": ["O–O at 1.210 Å"], "its_anions": [{"atom": "O", "its_metals_(and_how_many_O_each_has)": "none", "Bader_charge_e": -0.03, "spin": 0.94}, {"atom": "O", "its_metals_(and_how_many_O_each_has)": "none", "Bader_charge_e": -0.1, "spin": 0.85}], "from_the_chosen_site_Å": 2.23, "film's_change": {"furthest_move": "O by 0.33 Å"}, "its_own_atoms'_wavenumbers_cm⁻¹": [1530, 238, 212, 198, 172, 121], "formation_energy_eV": {"r²SCAN": 1.0, "HSE06": 1.46, "DD-PBE0": 1.43, "HISS": 1.37, "HSE06, relaxed": 1.45}, "to_add_for_a_free_energy_eV": {"against": "0.2 bar of O₂", "100 °C": 0.66, "250 °C": 0.91}}, {"charge": "−1", "starting_structures": "14", "it_is": "a superoxide ion", "bonds": ["O–O at 1.318 Å"], "its_anions": [{"atom": "O", "its_metals_(and_how_many_O_each_has)": "In at 2.35 Å (5 O)", "Bader_charge_e": -0.3, "spin": 0.55}, {"atom": "O", "its_metals_(and_how_many_O_each_has)": "Ga at 2.05 Å (4 O), Ga at 2.10 Å (5 O)", "Bader_charge_e": -0.5, "spin": 0.34}], "from_the_chosen_site_Å": 2.79, "film's_change": {"furthest_move": "O by 1.11 Å", "move_over_0.5_Å": "1 O", "bonds_broken": "1 Ga–O", "bonds_made": "1 Ga–O"}, "its_own_atoms'_wavenumbers_cm⁻¹": [1176, 475, 324, 299, 267, 153], "highest_filled_Kohn–Sham_level,_where_it's_over_the_valence_edge_and_lies_at_the_defect,_from_the_conduction_edge_eV": {"r²SCAN": -1.51, "HSE06, relaxed": -2.59}, "formation_energy_eV": {"r²SCAN": 0.03, "HSE06": 0.32, "DD-PBE0": -0.14, "HISS": -0.19, "HSE06, relaxed": 0.28}, "of_which_the_images'_correction_in_r²SCAN_eV": 0.09, "to_add_for_a_free_energy_eV": {"against": "0.2 bar of O₂", "100 °C": 0.73}}, {"charge": "−2", "starting_structures": "40", "it_is": "a peroxide ion", "bonds": ["O–O at 1.471 Å"], "its_anions": [{"atom": "O", "its_metals_(and_how_many_O_each_has)": "Ga at 1.92 Å (4 O)", "Bader_charge_e": -0.68}, {"atom": "O", "its_metals_(and_how_many_O_each_has)": "Ga at 1.99 Å (4 O), Ga at 2.01 Å (5 O)", "Bader_charge_e": -0.74}], "from_the_chosen_site_Å": 2.63, "film's_change": {"furthest_move": "O by 1.08 Å", "move_over_0.5_Å": "2 O", "bonds_broken": "2 Ga–O", "bonds_made": "1 In–O and 1 Ga–O"}, "atoms_within_3.5_Å_xyz": "O 0.19 -0.06 -0.71; O -0.19 0.06 0.71; Ga -1.09 0.81 -1.84; Ga -2.01 -0.75 0.80; Ga 0.64 -1.45 1.73; O -2.47 -0.25 -0.95; O -1.07 2.46 -0.76; O -0.87 -2.55 0.75; O 1.78 -2.20 0.36; O 2.88 0.48 -0.48; Ga 2.13 0.16 -2.12; O 0.52 0.41 -2.99; O -2.51 0.78 1.87; In -1.61 2.54 1.30; O 2.28 -0.56 2.31; O -0.63 -1.17 3.08; Ga 0.47 -3.30 -0.33", "its_own_atoms'_wavenumbers_cm⁻¹": [894, 573, 431, 423, 324, 203], "highest_filled_Kohn–Sham_level,_where_it's_over_the_valence_edge_and_lies_at_the_defect,_from_the_conduction_edge_eV": {"r²SCAN": -0.92, "HSE06": -2.09, "DD-PBE0": -3.16, "HISS": -3.18, "HSE06, relaxed": -1.95}, "formation_energy_eV": {"r²SCAN": -0.69, "HSE06": -0.58, "DD-PBE0": -1.48, "HISS": -1.52, "HSE06, relaxed": -0.66}, "of_which_the_images'_correction_in_r²SCAN_eV": 0.37, "to_add_for_a_free_energy_eV": {"against": "0.2 bar of O₂", "100 °C": 0.78}}], "between_the_charges'_forms_in_r²SCAN_Å": {"0 and −1": 0.7, "0 and −2": 0.7, "−1 and −2": 1.0}, "levels_from_the_conduction_edge_eV": {"(0/−2)": {"r²SCAN": -0.85, "HSE06": -1.02, "DD-PBE0": -1.45, "HISS": -1.44, "HSE06, relaxed": -1.05}, "(0/−1)": {"r²SCAN": -0.97, "HSE06": -1.14, "DD-PBE0": -1.57, "HISS": -1.56, "HSE06, relaxed": -1.17}, "(−1/−2)": {"r²SCAN": -0.72, "HSE06": -0.9, "DD-PBE0": -1.33, "HISS": -1.33, "HSE06, relaxed": -0.94}}, "correlation_energy_U,_the_second_electron's_level_less_the_first's_eV": {"r²SCAN": 0.25, "HSE06": 0.24, "DD-PBE0": 0.24, "HISS": 0.23, "HSE06, relaxed": 0.23}, "stablest_of_these_charges_at_the_conduction_edge,_before_any_hop": {"r²SCAN": "−2", "HSE06": "−2", "DD-PBE0": "−2", "HISS": "−2", "HSE06, relaxed": "−2"}, "those_methods_agree_on_it": true, "notes": ["At charge −2, the film doesn't go back once the defect is undone, but in r²SCAN stays 0.12 eV over where it began."], "note_on_the_runs": "A run of rough relaxations has up to four, with the time of all and the steps of the longest.", "run_times": ["rough r²SCAN relaxations of a search, in our DFT code, 7 runs (182 atoms): 790 to 1,970 s each on 8 vCPUs (AMD EPYC, Intel Xeon).", "rough r²SCAN relaxations of a search, in our DFT code, 28 runs (180 to 182 atoms): 93 to 2,211 s each on 4 vCPUs (AMD EPYC, Intel Xeon).", "relaxations with a learned potential, and not DFT, 2 runs (182 atoms): 7 to 9 s each on one shared H100.", "r²SCAN relaxation and single point, in our DFT code (182 atoms): 608 s on 16 vCPUs (AMD EPYC).", "single points in HSE06, DD-PBE0, HISS, with the search for lower states, in our DFT code, 3 runs (182 atoms): 51 to 220 s each on one H100.", "HSE06 relaxation and single point, in our DFT code, 3 runs (182 atoms): 24 to 92 s each on one H100.", "r²SCAN force constants by finite differences, in our DFT code, 4 runs (180 to 182 atoms): 528 to 1,988 s each on 8 vCPUs (AMD EPYC, Intel Xeon).", "r²SCAN relaxation and single point, in our DFT code, 3 runs (180 to 182 atoms): 330 to 1,406 s each on 8 vCPUs (Intel Xeon).", "the molecule O₂ in each method, in our DFT code (2 atoms): 44 s on one H200.", "rough r²SCAN relaxations of a search, in our DFT code (180 atoms): 9 s on one H200.", "r²SCAN relaxation and single point, in our DFT code (180 atoms): 16 s on one H200.", "single points in HSE06, DD-PBE0, HISS, with the search for lower states, in our DFT code (180 atoms): 53 s on one H200.", "HSE06 relaxation and single point, in our DFT code (180 atoms): 28 s on one H200.", "single points in r²SCAN, HSE06, DD-PBE0, HISS, with the search for lower states, in our DFT code (180 atoms): 131 s on one H200.", "single points in HSE06, with the search for lower states, in our DFT code (180 atoms): 37 s on one H200."]}